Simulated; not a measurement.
{"title": "Diffusion of Na through Mo, by vacancies", "series": ["Guests in Mo, on the host's site", "Na in elemental metals, on the host's site"], "method": "Plane-wave PAW DFT in our DFT code, in a neutral periodic cell of the ideal crystal, of fixed size, at 0 K, with no zero-point energy or spin–orbit coupling. The learned potential PET-OMat-S 1.0 proposed starting structures, and gives none of the values. r²SCAN relaxed them with quicker settings: a 2×2×2 k-mesh, a smearing of 0.2 eV, coarser grids, larger cores for a host's late metals, and plane waves that fade out around 390 eV. r²SCAN's energies are single points at those structures, on a 5×5×5 mesh (interpolated from a coarser one) with that cutoff at 450 eV and a search for lower electronic and magnetic states, and are extrapolated from a smearing of 0.1 eV to none. PBEsol, RPBE and optB86b-vdW gave single points on the coarse mesh, with spin only where r²SCAN has moments and with those structures stretched to each one's own lattice, and take r²SCAN's correction for the mesh.", "search": "The potential found 4 forms and tried 22 paths between them. r²SCAN then made 5 relaxations, screened the saddles that could matter by single points, and made 2 climbing-image elastic bands, from bent starts. No saddle's vibrations were calculated. The search allows one vacancy, within 5.0 Å of the guest, and at most one host atom on a wrong site, so it leaves out clusters of vacancies. This is diffusion through the perfect lattice, while in a real film grain boundaries are often much faster.", "definitions": "The migration barrier is the highest saddle of the lowest path found on which the guest can travel without end, over the defect's lowest form. The pair has to travel as a whole, so the vacancy must also get round the guest, or leave it and come back. A binding energy is positive where the two attract. The activation energies are the highest saddle over the lone guest on its site, with and without the cost of making the vacancy, and hold at low temperature while few guests are paired. But where a vacancy costs less than the binding energy, most guests on these sites are paired in equilibrium, so the one with equilibrium vacancies counts from the pair, and equals the migration barrier. Clusters aren't allowed for. A guest that prefers another sort of site has to pay that difference too. A removed host atom joins the host. A relaxation volume is by how much the defect would swell a free crystal, and directions are on the conventional cell's three axes.", "known_errors": "Against measurements, the main method's activation energies were 7% off on average (0.23 eV, and at worst 32% too low, for Pt in Pt) for self-diffusion in 9 metals, and 6% off on average (0.22 eV, and at worst 17% too high, for Al in Zr) for 14 solutes in Ni, W, Ti and Zr. Differences between guests in one host were off by 0.28 eV, which is 74% of their mean size, and 10 of the 11 over 0.3 eV had the right sign. That misses our mark for the differences. The barrier wasn't checked apart from the other terms. In tests, a final mesh 1.6 times as dense moved 9 barriers by 0.01 eV on average (0.4% of their size, and 0.03 eV at most), and 21 vacancies' formation energies by 0.03 eV on average (1.4% of their size, and 0.13 eV at most). Cells of twice the size moved 14 barriers by 0.09 eV on average (3.0% of their size, and 0.39 eV at most), and 12 vacancies' formation energies by 0.07 eV on average (2.3% of their size, and 0.29 eV at most). VASP in our DFT code's place moved 7 barriers by 0.01 eV on average (0.3% of their size, and 0.02 eV at most), and 4 vacancies' formation energies by 0.01 eV on average (0.3% of their size, and 0.02 eV at most). The search can miss a lower path or form. Of 53 routes that a test searched again, twice as hard and with other potentials, 4 ended with a saddle or a resting form over 0.1 eV lower, and 2 with one that much higher, by up to 23% of the barrier. Binding energies are less sure in proportion. The denser mesh moved 7 of them by 0.03 eV on average (9% of their size, and 0.06 eV at most), and the larger cells moved 10 by 0.04 eV (10%, and 0.14 eV at most).", "host": {"name": "Mo", "structure": "body-centred cubic", "space_group": "Im-3m (229)", "r²SCAN lattice constants, Å": [3.151, 3.151, 3.151], "r²SCAN bulk modulus, GPa": 273, "supercell": "108 sites, at least 13.37 Å from their images"}, "values": {"migration barrier, eV": {"r²SCAN": 1.39, "PBEsol": 1.3, "RPBE": 1.26, "optB86b-vdW": 1.24}, "vacancy's formation energy, eV": {"r²SCAN": 3.11, "PBEsol": 2.98, "RPBE": 2.79, "optB86b-vdW": 2.9}, "activation energy with equilibrium vacancies, eV": {"r²SCAN": 4.16, "PBEsol": 4.0, "RPBE": 3.71, "optB86b-vdW": 3.86}, "binding energy of the lowest pair, eV": {"r²SCAN": 0.34, "PBEsol": 0.28, "RPBE": 0.33, "optB86b-vdW": 0.28}, "activation energy at a fixed concentration of vacancies, eV": {"r²SCAN": 1.05, "PBEsol": 1.01, "RPBE": 0.92, "optB86b-vdW": 0.97}, "r²SCAN binding energy of a pair 4.46 Å apart, partly with the quicker settings, eV": -0.04, "the path's highest hop that moves the guest": {"in which": "the guest moves 2.09 Å", "its top over the lowest pair, eV": {"r²SCAN": 0.31, "PBEsol": 0.31, "RPBE": 0.28, "optB86b-vdW": 0.31}}, "directions": "That barrier is for travel in all three dimensions.", "agreement": "r²SCAN, PBEsol, RPBE and optB86b-vdW put the migration barrier from 1.24 to 1.39 eV, a spread of 11% of r²SCAN's value."}, "rates": {"about": "Each is log₁₀ of a rate in s⁻¹, as ν exp(−E/kT) with that functional's energy. ν is 3.2 THz, the frequency in a sine-shaped well of the limiting hop's r²SCAN height, length and mass. That leaves out the entropy and the number of equivalent hops, which can add two or more decades, and an error of 0.1 eV is 0.75 decades at 400 °C.", "one pair's passages over the highest saddle": {"100 °C": {"r²SCAN": -6.3, "PBEsol": -5.0, "RPBE": -4.5, "optB86b-vdW": -4.3}, "400 °C": {"r²SCAN": 2.1, "PBEsol": 2.8, "RPBE": 3.1, "optB86b-vdW": 3.2}, "800 °C": {"r²SCAN": 6.0, "PBEsol": 6.4, "RPBE": 6.6, "optB86b-vdW": 6.7}}, "one guest atom's, with equilibrium vacancies": {"100 °C": {"r²SCAN": -43.6, "PBEsol": -41.5, "RPBE": -37.6, "optB86b-vdW": -39.7}, "400 °C": {"r²SCAN": -18.6, "PBEsol": -17.4, "RPBE": -15.3, "optB86b-vdW": -16.4}, "800 °C": {"r²SCAN": -7.0, "PBEsol": -6.3, "RPBE": -4.9, "optB86b-vdW": -5.6}}}, "the lowest form, in r²SCAN": {"form": "The guest is on a site of Mo, 0.32 Å from its centre. Empty site: Mo (2.4 Å from the guest).", "guest's nearest atoms' distances, Å": {"Mo": [2.73, 2.73, 2.74, 2.87, 2.87, 2.87, 3.0, 3.0, 3.0, 3.05, 3.31, 3.31, 3.32]}, "guest's Bader charge, e": 0.71, "guest's Bader volume, Å³": 7.0, "guest's moment, μB": 0.0, "relaxation volume, Å³": -3.7, "atoms around the guest (x y z from it, Å)": "Mo -1.82 -1.44 1.44; Mo 1.45 -1.44 -1.82; Mo 1.45 1.82 1.45; Mo -1.76 1.76 1.42; Mo 1.42 1.76 -1.76; Mo -1.77 -1.41 -1.77; Mo -0.19 0.19 2.99; Mo 2.99 0.19 -0.19; Mo -0.19 -2.99 -0.19; Mo -1.76 1.76 -1.76; Mo -3.30 0.18 -0.18; Mo -0.18 0.19 -3.30; Mo -0.18 3.31 -0.18"}, "the highest saddle, in r²SCAN": {"on a hop in which": "an atom of Mo moves 2.64 Å", "that atom's nearest atoms' distances, Å": {"Mo": [2.64, 2.66, 2.67, 2.7, 2.71, 2.72, 3.2, 3.2], "Na": [3.09]}, "guest's nearest atoms' distances, Å": {"Mo": [2.74, 2.74, 2.75, 2.82, 2.83, 2.83, 2.92, 3.06, 3.09, 3.1, 3.1, 3.22, 3.22, 3.23]}, "guest's Bader charge, e": 0.71, "guest's Bader volume, Å³": 6.6, "guest's moment, μB": 0.0, "relaxation volume, Å³": -3.8, "atoms around the guest (x y z from it, Å)": "Mo -1.71 -1.52 -1.51; Mo 1.52 -1.52 1.70; Mo 1.52 1.70 -1.52; Mo 1.50 1.69 1.69; Mo -1.69 1.70 -1.51; Mo -1.69 -1.50 1.70; Mo -1.68 1.69 1.69; Mo 3.06 0.09 0.08; Mo 0.88 -2.09 -2.09; Mo -0.13 0.15 -3.10; Mo -0.13 -3.10 0.16; Mo -3.22 0.09 0.09; Mo -0.09 0.10 3.22; Mo -0.09 3.23 0.10"}, "path": {"about": "Energies here are r²SCAN's with the quicker settings, over form A, which is the lowest with the final ones. These hops can be repeated without end, and each round advances the guest by 0.91 Å along [1 1 1] on average.", "forms": {"A": {"energy, eV": 0.0, "form": "The guest is on a site of Mo, 0.32 Å from its centre. Empty site: Mo (2.4 Å from the guest)."}, "B": {"energy, eV": 0.38, "form": "The guest is on a site of Mo, 0.01 Å from its centre. Empty site: Mo (4.4 Å from the guest)."}}, "hops": [{"from": "A", "to": "B", "in which": "an atom of Mo moves 2.64 Å", "top, eV": 1.39}, {"from": "B", "to": "A", "in which": "an atom of Mo moves 2.64 Å", "top, eV": 1.39}, {"from": "A", "to": "A", "in which": "the guest moves 2.09 Å", "top, eV": 0.31}]}, "run_times": ["r²SCAN relaxation of the perfect supercell, in our DFT code (108 atoms): 127 s on 16 vCPUs (AMD EPYC).", "r²SCAN single points at the full cutoff, on the fine mesh with a search for lower electronic states, and on the coarse mesh, in our DFT code, 5 runs (107 to 108 atoms): 882 to 1,626 s each on 16 vCPUs (AMD EPYC).", "single points in PBEsol, RPBE, optB86b-vdW, in our DFT code, 4 runs (107 to 108 atoms): 163 to 892 s each on 8 vCPUs (AMD EPYC).", "relaxations of a reference crystal or molecule in each functional, in our DFT code, 4 runs (1 to 2 atoms): 5 to 15 s each on 8 vCPUs (AMD EPYC).", "a search for forms and paths with the learned potential PET-OMat-S 1.0, which only proposes structures (107 atoms): 145 s on 8 vCPUs (Intel Xeon).", "a stretch of the search for the lowest path, which is many r²SCAN relaxations and elastic bands, in our DFT code (107 atoms): 1,241 s on 16 vCPUs (AMD EPYC).", "r²SCAN single points at the full cutoff, on the fine mesh with a search for lower electronic states, and on the coarse mesh, in our DFT code (107 atoms): 775 s on 32 vCPUs (AMD EPYC).", "a search for single sites' forms with the learned potential PET-OMat-S 1.0, which only proposes structures, 2 runs (107 to 108 atoms): 45 to 127 s each on 4 vCPUs (AMD EPYC).", "r²SCAN relaxations of one site, in our DFT code, 2 runs (107 to 108 atoms): 189 to 197 s each on 8 vCPUs (AMD EPYC)."]}